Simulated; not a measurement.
{"formula": "LaHICl", "space_group": "P6_3mc", "property": "refractive index and optical absorption", "method": {"name": "r²SCAN+rVV10 by independent particles, moved to HSE06's gap, without excitons, local fields, phonons or spin–orbit coupling", "program": "dft", "known_error": "In our tests on 54 crystals with direct gaps over 1.2 eV, it missed the refractive index measured below the gap by 3% on average, while Abbe numbers were about a quarter too high, and absorption near the edge was often only half the measured."}, "notes": ["Local fields would lower the index and the absorption most for light polarised perpendicular to its layers. In our tests on four layered semiconductors, that index less the one within the layers was 0.2 to 0.6 too high, so a large birefringence may be half the real one, and a small one many times too small or of the wrong sign. If p, d or f levels of I form a band edge, spin–orbit coupling mixes them, which can brighten a weak or forbidden transition, though not one that parity forbids, and can shrink the spread between polarisations. r²SCAN+rVV10 misplaces the f levels of La, so the transitions from or to them are unreliable.", "The onsets rest on HSE06's gap, which is too narrow in such halides, and leave out excitons, which lower a real edge and so take back part of that error. In our tests on five, that gap lay from 1.5 eV under the measured edge of absorption to 0.3 above it.", "Coordinates of k are in the reciprocal axes of the conventional cell.", "The remaining notes are on the crystal's structure and ground state.", "The gap of a halide in r²SCAN+rVV10 is typically 25 to 35% too narrow, by our tests.", "With spin–orbit coupling a gap in r²SCAN+rVV10 is usually too narrow, so it needn't be nearer the real one than the gap without."], "caution": "Some of these results are doubtful; see the notes after them.", "values": {"refractive_index_at_long_wavelengths": 2.09, "electronic_permittivity": 4.35, "refractive_index_at_589_nm": 2.15, "refractive_index_at_589_nm_by_polarisation": {"across c": 2.18, "along c": 2.1}, "birefringence_at_long_wavelengths": 0.07, "birefringence_at_589_nm": 0.082, "abbe_number": 22, "onset_of_direct_absorption_at_1_per_μm_eV": 4.59, "onset_above_band_gap_eV": 0.07, "onset_of_direct_absorption_at_10_per_μm_eV": 4.83, "direct_absorption_at_589_nm_per_μm": 0, "efficiency_of_an_ideal_solar_cell_0.5_μm_thick_by_direct_absorption_percent": 0.0}, "structure": {"cell": {"a": 4.132, "c": 14.163}, "sites": [["La", "2a", 0, 0, 0], ["H", "2b", "1/3", "2/3", 0.0037], ["I", "2b", "1/3", "2/3", 0.6573], ["Cl", "2b", "1/3", "2/3", 0.3794]], "relaxed_in": "r²SCAN+rVV10", "starting_structure": "a calculated one from the Open Quantum Materials Database"}, "ground_state": {"method": "r²SCAN+rVV10", "program": "dft", "energy_above_hull_meV_per_atom": 3, "magnetic_order": "none"}, "notes_on_the_results": {"notes": ["Every transition is moved up by 0.81 eV, which makes the least direct gap 4.59 eV, as in HSE06. The band gap in HSE06 is 4.52 eV, and without phonons nothing is absorbed between the two.", "The transition across r²SCAN+rVV10's least direct gap, at a point near k = (0.04, 0.02, 0), is weak: its Kane energy 2|p|²/m is 0.58 eV, as a mean over polarisations (0.82 across c and 0.12 along c). The first transition at that point whose mean Kane energy is 1 eV or more lies 0.11 eV higher.", "Some polarisation reaches 1 per μm at 4.59 eV, and at 4.78 eV all of them do, a spread of 0.19 eV. By axis, it is first reached at 4.59 eV across c and 4.78 eV along c.", "Up to 12 eV, the mean ε₂, smoothed by 0.1 eV, has peaks of 6.0 at 5.3 eV and 7.6 at 7.4 eV.", "Spin–orbit coupling, which is left out, narrows the least direct gap by 0.30 eV, and may move the onsets by as much."]}, "run_times": {"this_property": ["HSE06 single point with band energies (8 atoms, 50 k-points, bands at 7 k-points): 31 s on 16 vCPUs (Intel Xeon).", "r²SCAN+rVV10 single point with independent-particle optics (8 atoms, 98 k-points, 99 bands, k·p interpolation between the k-points): 58 s on 4 vCPUs (Intel Xeon).", "r²SCAN+rVV10 single point with independent-particle optics (8 atoms, 98 k-points, 1 k-point for the optics, 44 empty bands): 32 s on 4 vCPUs (Intel Xeon).", "Together these used 14 vCPU-minutes."]}}